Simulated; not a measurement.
{"formula": "MgIn2O4", "space_group": "P4_122", "property": "surface energy and band edges", "of": {"face": "(2 1 0)", "termination": "half a plane of Mg2O4, with MgIn3O4 at 0.67 Å beneath it as cut"}, "method": {"name": "r²SCAN on a slab, with HSE06 for the band edges that are marked so", "program": "dft", "known_error": "In our tests on ten faces, ionisation energies were on average 0.4 eV off in HSE06 and 0.8 in r²SCAN, and up to 1.1 and 1.7 too low (MgO), and seven faces' affinities 0.3 and 0.4 eV off on average, and up to 0.9 and 1.2; the surface energy is untested."}, "notes": ["The band edges are the crystal's own, and leave out the face's states in the gap.", "The cut leaves half of one plane on each side, and a face that ends in a whole plane can have very different values.", "The cut breaks 12.8 In–O (2.06 to 2.19 Å) and 4.8 Mg–O (2.14 Å) bonds per nm², for the two new faces together.", "The slab is bare and stoichiometric. A learned potential (PET-OMat) chose its cut and starting positions, from which r²SCAN relaxed it, with its middle held. A reconstruction may have been missed.", "The remaining notes are on the crystal's structure and ground state.", "The gap of an oxide of Zn, Cd, In or tetravalent Sn in r²SCAN is often half the real one."], "caution": "Some of these results are doubtful; see the notes after them.", "structure": {"cell": {"a": 6.278, "c": 8.883}, "sites": [["Mg", "4a", 0, 0.2371, 0], ["In", "4b", 0.5, 0.2374, 0], ["In", "4c", 0.2485, 0.2485, 0.375], ["O", "8d", 0.0137, 0.2434, 0.7644], ["O", "8d", 0.2447, 0.4752, 0.9946]], "relaxed_in": "r²SCAN", "starting_structure": "a calculated one from the Open Quantum Materials Database", "slab": {"atoms": 168, "thickness_A": 16.8, "surface_cell": {"a": 8.88, "b": 14.04, "gamma": 90.0}}}, "values": {"surface_energy_J_per_m2": 1.42, "ionisation_energy_eV": 6.67, "electron_affinity_eV": 4.57, "ionisation_energy_hse06_eV": 7.35, "electron_affinity_hse06_eV": 4.3, "gap_at_face_eV": 1.45, "filled_surface_states_above_valence_top_eV": 0.65, "tensile_surface_stress_averaged_over_directions_N_per_m": 0.7, "outer_atoms_move_out_from_slab_middle_A": {"O": {"least": -0.02, "greatest": 0.12}, "Mg": -0.2}}, "ground_state": {"method": "r²SCAN", "program": "dft", "energy_above_hull_meV_per_atom": 27, "magnetic_order": "none"}, "notes_on_the_results": {"notes": ["Relaxing forms new In–O bonds of 2.03 Å in place of severed ones.", "It moves In atoms by up to 2.0 Å, so the values are of a face that has rearranged, and may no longer end as it was cut.", "Another cut of this face gives 1.51 J/m²."]}, "run_times": {"this_property": ["The learned potential PET-OMat, first guess at the structure, which DFT may not use (28 atoms): 8 s on 4 vCPUs (Intel Xeon).", "The learned potential PET-OMat, screening and relaxations of candidate slabs, 4 runs: from 3.4 min (at most 200 atoms, 1 face) to 9.5 min (at most 128 atoms, 11 faces) on 16 vCPUs (AMD EPYC), summing to 25 min.", "r²SCAN relaxation in a fixed cell, 8 runs (cell with vacuum): from 22 s (56 atoms, 6 k-points, 5 steps) to 1.9 min (168 atoms, 4 k-points, 5 steps) on 16 vCPUs (AMD EPYC), summing to 9.5 min.", "r²SCAN single point, 12 runs: from 15 s (28 atoms, 54 k-points) to 2.2 min (168 atoms, 6 k-points, cell with vacuum) on 16 vCPUs (AMD EPYC), summing to 11 min.", "r²SCAN single point, 3 runs: from 18 s (28 atoms, 48 k-points) to 39 s (56 atoms, 4 k-points, cell with vacuum) on 4 vCPUs (AMD EPYC), summing to 86 s.", "r²SCAN single point with band energies, 4 runs (cell with vacuum): from 80 s (84 atoms, 12 k-points, bands at 16 k-points) to 5.1 min (168 atoms, 9 k-points, bands at 16 k-points) on 16 vCPUs (AMD EPYC), summing to 16 min.", "r²SCAN single point with band energies (28 atoms, 32 k-points, bands at 1 k-point): 17 s on 4 vCPUs (AMD EPYC).", "HSE06 single point (28 atoms, 32 k-points): 32 s on 16 vCPUs (AMD EPYC).", "HSE06 single point, 4 runs (cell with vacuum): from 58 s (56 atoms, 4 k-points) to 3.6 min (112 atoms, 4 k-points) on 16 vCPUs (AMD EPYC), summing to 8.6 min.", "Together these used 19 vCPU-hours.", "These runs were for 4 cuts of its faces together."]}}